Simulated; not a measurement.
{"formula": "BaAuAl3", "space_group": "Cmcm", "property": "Bader charges", "method": {"name": "r²SCAN, with Bader's analysis of the density", "program": "our DFT code", "known_error": "In our tests on over 100 crystals, our DFT code's and VASP's mean charges of an element differed by 0.01 e in the median, and by about 0.3 e at most, in perchlorates, where our DFT code's match a calculation with all the electrons."}, "notes": ["Sites are numbered by element in the order of the structure's list, and are given only where an element's atoms differ by 0.05 e or more.", "A Bader charge is not an oxidation state: in a salt it's usually smaller, and in an alloy it also counts how the atoms share the space.", "Our own script averages the atoms' charges, and gives any maximum of the density on a bond between two like atoms of a non-metal or metalloid to those atoms.", "Electrons between the atoms, as in an electride, count as an atom's unless the density has a maximum there.", "The values leave out spin–orbit coupling."], "values": {"mean_charges_e": {"Ba": 1.19, "Au": -2.36, "Al": 0.39}, "charges_of_unlike_sites_e": {"Al1": -0.16, "Al2": 0.66}, "mean_basin_volumes_Å3": {"Ba": 25.6, "Au": 35.0, "Al": 17.9}}, "structure": {"cell": {"a": 6.474, "b": 11.237, "c": 6.282}, "sites": [["Ba", "4c", 0, 0.2419, 0.25], ["Au", "4c", 0, 0.884, 0.25], ["Al", "4c", 0, 0.6443, 0.25], ["Al", "8e", 0.2637, 0, 0]], "relaxed_in": "r²SCAN", "starting_structure": "a calculated one from the Open Quantum Materials Database"}, "ground_state": {"method": "r²SCAN", "program": "our DFT code", "energy_above_hull_meV_per_atom": 0, "magnetic_order": "none"}, "run_times": {"this_property": ["Our DFT code, r²SCAN single point with Bader charges (10 atoms, 384 k-points): 31 s on 16 vCPUs (AMD EPYC)."]}}